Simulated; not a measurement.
{"formula": "RbCdPuTe3", "space_group": "Cmcm", "property": "refractive index and optical absorption", "method": {"name": "r²SCAN+rVV10 by independent particles, moved to HSE06's gap, without excitons, local fields, phonons or spin–orbit coupling", "program": "dft", "known_error": "We have no test on magnets, and in our tests on 54 other crystals with direct gaps over 1.2 eV, it missed the refractive index measured below the gap by 3% on average."}, "notes": ["Spin–orbit coupling, which is left out, splits a partly filled f shell, and may change the gap and this spectrum markedly.", "The onsets share the error of HSE06's gap. We have no test on such magnets, and in our tests on four magnetic dioxides of actinides HSE06 missed the measured gap by 0.3 eV on average.", "Coordinates of k are in the reciprocal axes of the conventional cell.", "The remaining notes are on the crystal's structure and ground state.", "A partly filled 5f shell has several states in r²SCAN, and a calculation can end in one that is up to 0.1 eV per atom above the lowest, with another gap and another ranking of the magnetic orders.", "r²SCAN+rVV10 can choose the wrong magnetic order, or give one to a crystal that really has none."], "caution": "Some of these results are doubtful; see the notes after them.", "values": {"refractive_index_at_long_wavelengths": 2.46, "electronic_permittivity": 6.03, "refractive_index_at_589_nm": 2.75, "refractive_index_at_589_nm_by_polarisation": {"along a": 2.9, "along b": 2.52, "along c": 2.82}, "birefringence_at_long_wavelengths": 0.169, "birefringence_at_589_nm": 0.378, "abbe_number": null, "onset_of_direct_absorption_at_1_per_μm_eV": 2.2, "onset_above_band_gap_eV": 0.49, "onset_of_direct_absorption_at_10_per_μm_eV": 2.41, "direct_absorption_at_589_nm_per_μm": 0.29, "efficiency_of_an_ideal_solar_cell_0.5_μm_thick_by_direct_absorption_percent": 14.3}, "structure": {"cell": {"a": 4.555, "b": 15.963, "c": 11.9}, "sites": [["Rb", "4c", 0, 0.249, 0.25], ["Cd", "4c", 0, 0.5383, 0.25], ["Pu", "4a", 0, 0, 0], ["Te", "4c", 0, 0.928, 0.25], ["Te", "8f", 0, 0.3681, 0.5517]], "relaxed_in": "r²SCAN+rVV10", "starting_structure": "a calculated one from the Alexandria database"}, "ground_state": {"method": "r²SCAN+rVV10", "program": "dft", "energy_above_hull_meV_per_atom": 0, "magnetic_order": "ferromagnetic", "kind_of_order_is_decided_in_this_method": false}, "notes_on_the_results": {"notes": ["Every transition is moved up by 1.27 eV, which makes the least direct gap 2.03 eV, as in HSE06. The band gap in HSE06 is 1.71 eV, and without phonons nothing is absorbed between the two.", "The transition across r²SCAN+rVV10's least direct gap, at the zone-boundary point k = (0.5, 0.5, 0), is forbidden or nearly so: its Kane energy 2|p|²/m is under 0.01 eV. The first transition at that point whose mean Kane energy is 1 eV or more lies 1.79 eV higher.", "Some polarisation reaches 1 per μm at 2.16 eV, and at 2.36 eV all of them do, a spread of 0.20 eV. By axis, it is first reached at 2.27 eV along a, 2.36 eV along b and 2.16 eV along c.", "Up to 9 eV, the mean ε₂, smoothed by 0.1 eV, has peaks of 2.4 at 2.5 eV, 2.0 at 3.4 eV and 10 at 5.5 eV.", "Light of 589 nm lies above the direct gap, so the index there is the real part of a complex one, which we haven't tested and which can change fast with the wavelength. The mean index doesn't rise from 656 nm to 486, where it is 2.65 and 2.52, so it has no Abbe number.", "Sunlight (AM1.5G) offers 22.2 mA/cm² above the band gap of 1.71 eV, of which a film 500 nm thick on a mirror, with no reflection at its front, absorbs 11.1 by direct transitions. With only the radiative loss of a perfect absorber with that gap, a film's efficiency would be 14.3%. With so indirect a gap a real film also absorbs with a phonon's help, as silicon does, and could be far more efficient. That is as uncertain as the absorption near the edge.", "The shift exceeds the gap that it corrects, so the strength of the absorption near the edge is uncertain. Where that absorption is strong, the index is uncertain too, even at long wavelengths. In a magnet one shift for all transitions is crude, and those within an ion's own shell, which colour many such crystals, are missing. With Pu, spin–orbit coupling could lower the edge by anything from almost nothing to about 1.2 eV, and no value from this spectrum is corrected for that. If p, d or f levels of Pu and Te form a band edge, spin–orbit coupling mixes them, which can brighten a weak or forbidden transition, though not one that parity forbids, and can shrink the spread between polarisations. r²SCAN+rVV10 misplaces the f levels of Pu, so the transitions from or to them are unreliable.", "The remaining notes are on the crystal's structure and ground state.", "The ground state's moments on plutonium are the spins alone, without the orbital moments that spin–orbit coupling brings. The real moments on plutonium, and their order, may be quite different, or they may vanish.", "The magnetic order is undecided, since the lowest states are too close to rank with confidence.", "The gap depends on the order: in r²SCAN+rVV10 and on the same k-points, another state, with opposed spins and no net moment, has a gap that is 0.08 eV wider.", "In r²SCAN+rVV10, a gap as narrow as this crystal's is often half the real one, or less."]}, "run_times": {"this_property": ["HSE06 single point with band energies (12 atoms, 24 k-points, bands at 5 k-points, spin-polarised): 14 min on 16 vCPUs (Intel Xeon).", "HSE06 single point with band energies (12 atoms, 24 k-points, bands at 5 k-points, spin-polarised): 6.8 min on 32 vCPUs (Intel Xeon).", "PBEsol+U single point, 2 runs (12 atoms, 10 k-points, spin-polarised): 21 to 95 s each on 4 vCPUs (Intel Xeon).", "PBEsol+U search for the lowest filling of the orbitals (12 atoms, 10 k-points, spin-polarised, light settings): 4.2 min on 4 vCPUs (Intel Xeon).", "r²SCAN+rVV10 single point with independent-particle optics, 2 runs (12 atoms, 96 k-points, spin-polarised): 51 s (1 k-point for the optics, 45 empty bands) and 6.5 min (98 empty bands, k·p interpolation between the k-points) on 16 vCPUs (AMD EPYC).", "Together these used 9.7 vCPU-hours."]}}